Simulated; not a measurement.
{"formula": "CaCrP2O7", "space_group": "P-1", "property": "Bader charges", "method": {"name": "r²SCAN+U (U = 1 eV on Cr), with Bader's analysis of the density", "program": "our DFT code", "known_error": "In our tests on over 100 crystals, our DFT code's and VASP's mean charges of an element differed by 0.01 e in the median, and by about 0.3 e at most, in perchlorates, where our DFT code's match a calculation with all the electrons."}, "notes": ["Sites are numbered by element in the order of the structure's list, and are given only where an element's atoms differ by 0.05 e or more.", "A Bader charge is not an oxidation state: in a salt it's usually smaller, and in an alloy it also counts how the atoms share the space.", "Our own script averages the atoms' charges, and gives any maximum of the density on a bond between two like atoms of a non-metal or metalloid to those atoms.", "The remaining notes are on the crystal's structure and ground state.", "In our tests on oxides, the gap in r²SCAN with a U missed measured ones by 0.5 eV on average, and was about as often too wide as too narrow.", "r²SCAN+U can choose the wrong magnetic order, or give one to a crystal that really has none."], "caution": "The crystal's structure or ground state is in some doubt; see the notes after the results.", "structure": {"cell": {"a": 6.398, "b": 6.45, "c": 7.052, "alpha": 67.43, "beta": 84.96, "gamma": 82.29}, "sites": [["Ca", "2i", 0.151, 0.226, 0.353], ["Cr", "2i", 0.333, 0.3988, 0.7388], ["P", "2i", 0.1611, 0.7359, 0.2377], ["P", "2i", 0.3638, 0.8656, 0.8227], ["O", "2i", 0.0136, 0.4004, 0.7714], ["O", "2i", 0.0908, 0.8848, 0.3562], ["O", "2i", 0.2211, 0.8999, 0.0118], ["O", "2i", 0.2524, 0.7138, 0.7544], ["O", "2i", 0.3516, 0.5625, 0.3227], ["O", "2i", 0.357, 0.109, 0.6641], ["O", "2i", 0.4169, 0.2329, 0.1031]], "relaxed_in": "r²SCAN+U (U = 1 eV on Cr)", "starting_structure": "a calculated one from the Materials Project"}, "values": {"mean_charges_e": {"Ca": 1.67, "Cr": 1.56, "P": 3.88, "O": -1.57}, "charges_of_unlike_sites_e": {"O1": -1.56, "O2": -1.57, "O3": -1.62, "O4": -1.55, "O5": -1.56, "O6": -1.55, "O7": -1.57}, "mean_basin_volumes_Å3": {"Ca": 12.2, "Cr": 11.1, "P": 2.8, "O": 14.9}}, "ground_state": {"method": "r²SCAN+U", "program": "our DFT code", "energy_above_hull_meV_per_atom": 26, "magnetic_order": "ferromagnetic", "kind_of_order_is_decided_in_this_method": false}, "notes_on_the_results": {"notes": ["The remaining notes are on the crystal's structure and ground state.", "Another structure of this formula, a measured one (COD 1534853) in space group P-1 too but with its atoms arranged differently, lies 10 meV per atom below the crystal.", "The magnetic order is undecided, since the lowest states are too close to rank with confidence."]}, "run_times": {"this_property": ["Our DFT code, r²SCAN+U single point with Bader charges (22 atoms, 168 k-points, spin-polarised): 60 s on 16 vCPUs (AMD EPYC)."]}}